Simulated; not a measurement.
{"film": "amorphous In–Ga–Zn oxide (In:Ga:Zn = 2:3:1)", "defect": "one F in place of an O", "series": "F atoms in place of O in amorphous In–Ga–Zn oxide (In:Ga:Zn = 2:3:1), from site to site", "method": "Plane-wave PAW DFT in our DFT code, at the one k-point (¼, ¼, ¼) and at the film's own fixed lattice. r²SCAN found the structures, with the middle of a smooth cutoff at 330 eV in the searches and then at 540 eV. HSE06, DD-PBE0 and HISS are single points at those structures, at 510 eV. DD-PBE0 has 1/ε∞ = 0.282 of exact exchange, by the film's calculated ε∞, and HISS is a double range-separated hybrid. An even number of electrons was relaxed without spin, and then tested for a lower magnetic state in r²SCAN, but not in the hybrids. \"HSE06, relaxed\" is no single point, but has each structure converged again in HSE06. At each charge DFT relaxed starting structures about the site. Where a first round of those gave a form of the wanted sort, with an even number of electrons, a learned potential proposed more. The lowest form of that sort was taken, which needn't be the lowest in the cell. Where hops were searched, it then settled, step by step, into any lower minimum that it reaches with its charge kept, either over less than 0.2 eV or, if that minimum is no hop away, by a way no higher than its lowest hop. The film wasn't annealed about it. At +1 it's the ion F⁻ at the chosen O's site, or within 2.5 Å of it. At −1, r²SCAN searched for a form that traps two further electrons on metals, of which one lies within 4.2 Å of that site or of the ion. Where there is none, or the level (+1/−1) lies over the conduction edge, it's a shallow donor as far as this search shows, and any such trap is at most metastable. Its starts had the ion at or beside its site, so that form and level are for an ion that has had no time to diffuse away. Parting into a neutral vacancy and a distant ion is often lower, and is estimated apart, where both were calculated. That adds the vacancy's formation energy to that of the added ion that is its cell's lowest in r²SCAN, with no interaction or barrier. Charge 0 wasn't searched, since all three traps of one electron that we tested gave it to the band in a larger cell. A formation energy has the Fermi level at the same method's conduction edge, counts F from ½F₂ and O from ½O₂ at rest, and has Kumagai and Oba's correction for a charge's images. A level (q/q′) is the Fermi level at which those charges' lowest forms tie. Unless they say otherwise, levels are counted from the same method's conduction edge in the perfect cell, with its atoms at rest, so a positive one is in the band. The valence edge is that cell's highest filled level, and a level under it means that the holes would rather be in the band. Two charges' forms may lie at different places, and what is calculated from both then includes the energy of that move. The edges are from a 2×2×2 mesh through Γ. Electrons that spread over more than a quarter of the atoms are the band's, and give no value. Atoms' charges and spins, lengths and harmonic wavenumbers are r²SCAN's, the last with all but the defect's own atoms held. A free energy adds the ideal gases, those atoms' modes and an O₂'s spin states, less the chosen O's three modes for each O of the film that those atoms include or replace, and no other change in the film's vibrations or edges. To see whether the glass itself had relaxed, each of r²SCAN's forms was undone and relaxed, which can miss a gain. A form one hop away wasn't, and may include one. It's the end of a hop that was recorded, and others may end lower. In, Ga and Zn count as bonded to O, F or N within 2.65, 2.35 and 2.5 Å, and to Cl within 0.35 more. Two anions are bonded within 2.1 Å, or 2.3 with Cl. A metal's count of O leaves out an added O₂. Its bond to O is broken or made if it passes that length by 0.15 Å on both sides. Coordinates are in Å from the middle of the defect's anions, or from the O that has most of a lone hole, as are a form's distances to the chosen site and to other forms. The film's change leaves out any atom that is added or taken out, with its bonds.", "film's_making": "The film is modelled by 8 cubic, periodic and stoichiometric cells of 174 atoms, with no surface and no hydrogen of their own. A learned potential cooled each from a melt, at 10 K/ps from 1,900 to 700 K, at no pressure. r²SCAN relaxed the cells to zero pressure, though a cube keeps a shear stress of about 1 GPa, and aged them: it put a vacancy (neutral, and +2) or a proton at each O, or a hydride beside each metal atom, relaxed, undid that and relaxed again, and kept any form that was over 0.04 eV lower with no O–O or metal–metal bond. A wider search can still find lower ones. A sputtered or ALD film isn't made so, and its structure may differ.", "known_errors": "At 30 sites of ten such defects in three compositions, r²SCAN's search was repeated with up to twice the starts and other random shakes. Of their 55 forms, 51 kept their energy within 0.05 eV. The other four differed by 0.3 to 0.5 eV (20 to 35% of r²SCAN's mean gap), two each way, so a search can miss a lower form. The two that fell were among the five traps beside F or Cl, so the level (+1/−1) may well be too high, there by 0.15 eV. In cells four times as large, relaxed again in r²SCAN at the lower cutoff and with no new search, 55 formation energies moved by 0.13 eV, and 39 levels by 0.12 (root mean squares; both about 9% of that gap). Those of charged added O, of two holes and of two trapped electrons moved by up to 0.5. At the same structures, 16 r²SCAN levels differed in VASP by 0.04 eV, and 47 formation energies by 0.08 (root mean squares; 3 and 6% of that gap). From each method's conduction edge, 27 two-electron levels of added O, and of N, F or Cl in an O's place, lay on average 0.60 eV higher in r²SCAN than in the RPA with G₀W₀'s edge, and 0.42 higher in HSE06 (20 and 14% of G₀W₀'s gap). DD-PBE0's and HISS's differed from the RPA's by 2 and 4% of it (root mean squares).", "lab_check": "No energy or level of this defect in an amorphous film was compared with a measurement, so those and their trends with composition are unchecked. In crystals, the enthalpies of making ZnF₂ and GaF₃ from their metals' oxides and F₂, with O₂ given off, were compared with measured ones, at 298 K and with r²SCAN's harmonic modes. HSE06's were 2.5% off (0.05 eV for each F; a root mean square), within our bar of 0.2 eV, r²SCAN's and DD-PBE0's 3%, and HISS's 6%. In crystalline In₂O₃ and ZnO, r²SCAN's search found no form that traps further electrons. That agrees with measured films of In₂O₃ and (Mg,Zn)O, in which F is a shallow donor, though most of their F gives no carrier. HSE06's gap of amorphous InGaZnO₄ is 21% under measured ones, and DD-PBE0's and HISS's are 8 to 9% over.", "cell": {"atoms": "In24 Ga36 Zn12 O102", "side_Å": 12.98, "film's_density_g/cm³": 5.81}, "site": "cell 2, site 93 (InGa2), an O that was chosen at random, apart from its cell's others", "that_O_in_the_perfect_film": {"its_metals_(and_how_many_O_each_has)": "Ga at 1.85 Å (5 O), Ga at 2.02 Å (5 O), In at 2.09 Å (6 O)", "Bader_charge_e": -1.29, "electron's_potential_energy_over_the_mean_at_O_eV": 0.72, "atoms_within_3.5_Å_of_it_xyz": "O 0.00 0.00 0.00; Ga -0.20 -0.24 1.83; Ga -0.71 -1.09 -1.54; In -0.44 1.90 -0.75; O -0.32 0.52 -2.48; O -1.79 0.90 1.95; O 1.20 -1.68 1.93; O -2.41 -1.29 -0.82; O -0.14 -2.78 -1.06; O 1.11 0.85 2.67; O -2.54 1.85 -0.79; O 3.31 -0.01 0.44; O -0.19 3.20 0.97; O 1.70 2.60 -1.28; Ga 2.67 -0.52 2.12"}, "cell's_gap_eV": {"r²SCAN": 1.59, "HSE06": 2.67, "DD-PBE0": 3.68, "HISS": 3.64, "HSE06, relaxed": 2.68}, "calculated_static_permittivity_in_the_correction": 12.9, "charges": [{"charge": "+1", "starting_structures": "23", "it_is": "a fluoride ion", "its_anions": [{"atom": "F", "its_metals_(and_how_many_O_each_has)": "Ga at 1.92 Å (4 O), In at 2.13 Å (5 O)", "Bader_charge_e": -0.79}], "from_the_chosen_site_Å": 0.49, "film's_change": {"furthest_move": "Ga by 0.38 Å"}, "atoms_within_3.5_Å_xyz": "F 0.00 0.00 0.00; Ga -0.45 -0.52 1.79; In -0.71 1.70 -1.08; O -0.52 0.17 -2.56; O 0.91 -1.90 1.64; O -2.05 0.53 1.67; O 0.82 0.60 2.56; Ga -1.12 -1.53 -2.14; O -0.46 2.90 0.71; O 3.07 -0.29 0.18; O 1.43 2.30 -1.55; O -2.57 -1.49 -1.00; Ga 2.43 -0.81 1.86; Zn 2.83 1.44 -0.40; Zn 0.90 2.43 2.07; O -2.79 1.58 -1.00; O -0.43 -3.05 -1.41", "its_own_atoms'_wavenumbers_cm⁻¹": [463, 302, 156], "formation_energy_eV": {"r²SCAN": -1.76, "HSE06": -1.56, "DD-PBE0": -1.17, "HISS": -1.3, "HSE06, relaxed": -1.53}, "of_which_the_images'_correction_in_r²SCAN_eV": 0.11, "to_add_for_a_free_energy_eV": {"against": "1 bar of F₂ and 0.2 bar of O₂", "100 °C": -0.07}}, {"charge": "−1", "starting_structures": "45, of which 33 shared their charge with a band, or had no bond to hold it", "it_is": "a fluoride ion, with two electrons trapped near it", "its_anions": [{"atom": "F", "its_metals_(and_how_many_O_each_has)": "Ga at 1.92 Å (4 O), In at 2.13 Å (5 O)", "Bader_charge_e": -0.79}], "trapped_electrons": {"of_the_highest_filled_level": "Ga with 3 O has 25% (and gains 0.73 e), Ga with 4 O has 14% (and gains 0.42 e)", "closest_of_those_metals": "Ga–Ga at 2.59 Å, against 3.10 in the perfect film"}, "from_the_chosen_site_Å": 0.58, "film's_change": {"furthest_move": "O by 1.94 Å", "move_over_0.5_Å": "2 O, 1 Ga and 1 Zn", "bonds_broken": "1 Ga–O and 1 Zn–O", "bonds_made": "2 In–O and 2 Ga–O"}, "atoms_within_3.5_Å_xyz": "F 0.00 0.00 0.00; Ga -0.47 -0.59 1.77; In -0.78 1.61 -1.16; O -2.09 0.40 1.68; O 0.88 -1.96 1.66; O 0.80 0.53 2.54; O -0.65 0.07 -2.64; O -0.51 2.83 0.65; O 3.04 -0.33 0.20; O 1.37 2.25 -1.57; Zn 2.76 1.39 -0.40; Ga 2.40 -0.85 1.88; Ga -1.65 -1.71 -2.14; Zn 0.82 2.38 2.06; O -0.58 -3.01 -1.28; O -2.84 1.59 -0.76", "its_own_atoms'_wavenumbers_cm⁻¹": [451, 294, 161], "trapped_electrons'_Kohn–Sham_level_from_the_conduction_edge_eV": {"r²SCAN": -0.37, "HSE06": -0.94, "DD-PBE0": -1.82, "HISS": -1.44, "HSE06, relaxed": -1.08}, "formation_energy_eV": {"r²SCAN": 1.0, "HSE06": 0.95, "DD-PBE0": 0.57, "HISS": 0.88, "HSE06, relaxed": 0.92}, "of_which_the_images'_correction_in_r²SCAN_eV": 0.05, "to_add_for_a_free_energy_eV": {"against": "1 bar of F₂ and 0.2 bar of O₂", "100 °C": -0.07}}], "between_the_charges'_forms_in_r²SCAN_Å": {"+1 and −1": 0.1}, "levels_from_the_conduction_edge_eV": {"(+1/−1)": {"r²SCAN": 1.38, "HSE06": 1.26, "DD-PBE0": 0.87, "HISS": 1.09, "HSE06, relaxed": 1.22}}, "stablest_of_these_charges_at_the_conduction_edge,_before_any_hop": {"r²SCAN": "+1", "HSE06": "+1", "DD-PBE0": "+1", "HISS": "+1", "HSE06, relaxed": "+1"}, "those_methods_agree_on_it": true, "formation_energy_of_this_site's_bare_vacancy,_before_any_settling_elsewhere,_by_charge_eV": {"+2": {"r²SCAN": 2.38, "HSE06": 2.56, "DD-PBE0": 3.45, "HISS": 3.51, "HSE06, relaxed": 2.63}, "0": {"r²SCAN": 3.1, "HSE06": 2.88, "DD-PBE0": 2.94, "HISS": 3.22, "HSE06, relaxed": 2.88}}, "energy_of_filling_it_from_½F₂,_with_electrons_at_the_conduction_edge_eV": {"from charge 0 to +1": {"r²SCAN": -4.86, "HSE06": -4.45, "DD-PBE0": -4.11, "HISS": -4.53, "HSE06, relaxed": -4.4}, "from charge +2 to +1": {"r²SCAN": -4.14, "HSE06": -4.13, "DD-PBE0": -4.62, "HISS": -4.81, "HSE06, relaxed": -4.15}}, "if_it_parts_into_that_vacancy_and_a_distant_ion": {"added_ions_compared_in_this_cell": 2, "formation_energy_of_the_lowest_at_−1_eV": {"r²SCAN": -3.49, "HSE06": -3.47, "DD-PBE0": -3.96, "HISS": -4.17, "HSE06, relaxed": -3.5}, "its_sum_with_the_neutral_vacancy's_eV": {"r²SCAN": -0.39, "HSE06": -0.59, "DD-PBE0": -1.02, "HISS": -0.94, "HSE06, relaxed": -0.63}, "that_sum_over_the_searched_form_at_−1_eV": {"r²SCAN": -1.39, "HSE06": -1.54, "DD-PBE0": -1.58, "HISS": -1.82, "HSE06, relaxed": -1.54}, "level_(+1/−1)_with_that_sum,_from_the_conduction_edge_eV": {"r²SCAN": 0.68, "HSE06": 0.49, "DD-PBE0": 0.08, "HISS": 0.18, "HSE06, relaxed": 0.45}}, "notes": ["At charge −1, in r²SCAN, the highest filled level lies within 0.55 eV of the conduction edge, so in a larger cell the band may take its electrons.", "In r²SCAN, HSE06, DD-PBE0, HISS and relaxed HSE06 it's a shallow donor here, unless the ion can leave its site behind, and this form at −1 is at most metastable."], "note_on_the_runs": "A run of rough relaxations has up to four, with the time of all and the steps of the longest.", "run_times": ["rough r²SCAN relaxations of a search, in our DFT code, 29 runs (174 atoms): 63 to 2,551 s each on 4 vCPUs (AMD EPYC, Intel Xeon).", "relaxations with a learned potential, and not DFT (174 atoms): 5 s on one shared H100.", "r²SCAN relaxation and single point, in our DFT code, 3 runs (174 atoms): 170 to 607 s each on 8 vCPUs (AMD EPYC, Intel Xeon).", "single points in HSE06, DD-PBE0, HISS, with the search for lower states, in our DFT code, 2 runs (174 atoms): 45 to 68 s each on one H100.", "HSE06 relaxation and single point, in our DFT code, 2 runs (174 atoms): 24 to 28 s each on one H100.", "r²SCAN force constants by finite differences, in our DFT code, 3 runs (174 atoms): 198 to 409 s each on 8 vCPUs (AMD EPYC, Intel Xeon).", "the molecule F₂ in each method, with its modes, in our DFT code (2 atoms): 118 s on 8 vCPUs (AMD EPYC).", "the molecule O₂ in each method, in our DFT code (2 atoms): 42 s on one H200.", "single points in HSE06, DD-PBE0, HISS, with the search for lower states, in our DFT code (174 atoms): 1,868 s on 16 vCPUs (Intel Xeon).", "HSE06 relaxation and single point, in our DFT code (174 atoms): 1,232 s on 16 vCPUs (Intel Xeon).", "single points in r²SCAN, HSE06, DD-PBE0, HISS, with the search for lower states, in our DFT code (174 atoms): 2,889 s on 32 vCPUs (AMD EPYC).", "single points in HSE06, with the search for lower states, in our DFT code (174 atoms): 39 s on one H100."]}